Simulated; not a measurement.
{"formula": "PbTaS2", "space_group": "P6_3/mmc", "property": "surface energy and work function", "of": {"face": "(0 0 0 1)", "terminations": ["Pb, with S at 2.94 Å beneath it as cut", "S, with Ta at 1.54 Å beneath it as cut"]}, "method": {"name": "r²SCAN on a slab", "program": "dft", "known_error": "In our r²SCAN tests, work functions were 0.2 eV too low on average and up to 0.7 (37 faces of 16 crystals), and five elements' mean surface energies within 21% of measurement; compounds' are untested."}, "notes": ["The surface stress is rough: in our test on one face of a metal, it went from 0.8 to 1.9 N/m with the mesh and the thickness.", "The cut breaks 10.2 Pb–S (2.94 Å) bonds per nm², for the two new faces together.", "The slab's two sides differ, so its energy and stress are their means, and any pair of numbers is in the order of the terminations.", "The slab is bare and stoichiometric. A learned potential (PET-OMat) chose its cut and starting positions, from which r²SCAN relaxed it, with its middle held. A reconstruction may have been missed, and no other thickness was tried.", "The values leave out spin–orbit coupling."], "values": {"mean_surface_energy_J_per_m2": 0.41, "work_function_eV": [2.89, 5.88], "mean_tensile_surface_stress_averaged_over_directions_N_per_m": -0.3, "outer_atoms_move_out_from_slab_middle_A": [{"Pb": -0.2}, {"S": -0.04}]}, "structure": {"cell": {"a": 3.362, "c": 17.92}, "sites": [["Pb", "2a", 0, 0, 0], ["Ta", "2c", "1/3", "2/3", 0.25], ["S", "4e", 0, 0, 0.1642]], "relaxed_in": "r²SCAN", "starting_structure": "a calculated one from the Materials Project", "slab": {"atoms": 8, "thickness_A": 17.9, "surface_cell": {"a": 3.36, "b": 3.36, "gamma": 120.0}}}, "ground_state": {"method": "r²SCAN", "program": "dft", "energy_above_hull_meV_per_atom": 0, "magnetic_order": "none"}, "run_times": {"this_property": ["The learned potential PET-OMat, first guess at the structure, which DFT may not use (8 atoms): 8 s on 4 vCPUs (Intel Xeon).", "The learned potential PET-OMat, screening and relaxations of candidate slabs, 3 runs (at most 112 atoms): from 2.4 min (1 face) to 5.8 min (14 faces) on 16 vCPUs (AMD EPYC), summing to 11 min.", "r²SCAN relaxation in a fixed cell (8 atoms, 121 k-points, cell with vacuum, 4 steps): 14 s on 4 vCPUs (Intel Xeon 6975P-C).", "r²SCAN single point, 2 runs (8 atoms): 18 s (1,156 k-points) and 22 s (289 k-points, cell with vacuum) on 4 vCPUs (Intel Xeon 6975P-C).", "r²SCAN relaxation in a fixed cell, 5 runs (cell with vacuum): from 27 s (32 atoms, 33 k-points, 6 steps) to 3.7 min (64 atoms, 12 k-points, 6 steps) on 16 vCPUs, summing to 6.5 min.", "r²SCAN single point, 7 runs: from 29 s (32 atoms, 68 k-points, cell with vacuum) to 6.5 min (64 atoms, 27 k-points, cell with vacuum) on 16 vCPUs, summing to 14 min.", "r²SCAN single point, 2 runs (8 atoms): 2.1 min (1,564 k-points) and 2.2 min (1,173 k-points) on 4 vCPUs (Intel Xeon).", "Together these used 8.8 vCPU-hours.", "These runs were for 6 cuts of its faces together."]}}